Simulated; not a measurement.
{"film": "amorphous GeS₂", "gas": "H₂", "bond": "Ge–S", "reaction": "Ge–S + H₂ → Ge–H + H–S", "method": "Plane-wave PAW DFT in VASP 6.6.1, at Γ, in fixed periodic cells with one molecule and no spin. The learned potential PET-MAD, with D3(BJ), proposed paths from each bond's roomiest sides, chose the bonds that DFT repeats, and chose the optimiser's steps. r²SCAN+rVV10 converged every minimum and saddle on its own forces at 400 eV, and relaxed down both sides of each saddle. Vibrations, and the energies that an outcome or a doubt quotes, are also at those settings. The other energies are single points at those structures, at 600 eV and with harder PAW datasets for most non-metals, in r²SCAN+rVV10, r²SCAN, rev-vdW-DF2 and PBE0-D3(BJ), of which the last three may prefer other structures. The top and the products were also tried as a triplet and with opposed spins, in r²SCAN+rVV10.", "cells": "The film is modelled by 6 periodic cells, with no surface, which were chosen from 10 for a low energy and a wide gap. First a learned NEP potential quenched them from the melt at a median of about 0.5 K/ps under 0.3 GPa, and the learned PET-MAD-S 1.6 annealed those. r²SCAN, in an earlier build of our DFT code, then aged each by keeping whichever of over 100 local disturbances lowered it, and r²SCAN+rVV10 relaxed it to zero stress. This record uses 3 of them, with their atoms relaxed again in VASP.", "atoms_in_a_cell": {"Ge": 34, "S": 68}, "check_against_measurements": "These reactions missed our check against the literature, which is thin, and covers only H₂O and H₂ at Si–O, Ge–O, Si–Si and Si–N. With zero-point energies, r²SCAN+rVV10's lowest energies of reaction were 0.5 to 1.6 eV under four measured enthalpies, in silica, a sodium silicate and amorphous silicon, with one sign right. That mean error of 1.1 eV, or 530% of their size, misses both our first mark of 35% and the looser 0.3 eV that replaced it. Looking afterwards, we found each measured value between our lowest and typical ones, so these quickly made cells' most strained bonds are probably weaker than those that such measurements see. Only two of three measured orders were right, as H₂ came out harder to free from silicon than from its nitride. Two barriers met their mark of 25% on average, which says little: H₂'s release from silicon was 36% too high, and SiO₂'s typical barrier for H₂O matched a value that a model only extrapolates from the growth of cracks.", "known_errors": "In 14 such reactions of small molecules, all four functionals put the top too low against CCSD(T), by 0.16 to 0.23 eV on average (12 to 18%). So their agreement doesn't bound the error, and a rate may be 10³ to 10⁴ times too high at 25 °C, though tunnelling would raise the true one. Their energies of reaction were 0.03 to 0.05 eV off (4 to 8%). At 26 bonds in films, none of them a sulphide or selenide, our second DFT code agreed in r²SCAN+rVV10 to about 0.01 eV (1 to 2%). So did a 2×2×2 mesh, but for In₂O₃ and silicon's Si–Si, where it was 0.05 to 0.08 eV higher (3 to 13%). The search can miss the molecule's lowest pose near a bond, which leaves a barrier too low. The rest is by the learned potential. In a cell twice as wide, tops moved by 0.05 eV on average (3%) and products by 0.08 eV (13%), mostly down. The choice of random bonds leaves a typical value unsure by about 0.2 eV (11% of a top, and 27% of an energy of reaction), and a lowest value depends on these cells' few most strained bonds. In eight cases of silicon's compounds with no metal, a search with twice the effort moved no lowest or median top or energy of reaction by over 0.07 eV (7% of their mean size).", "definitions": "The molecule H–Y splits across one of the film's bonds M–X, to give M–Y and X–H. Here M is Ge, X is S, and Y is the molecule's other H. Energies over the free gas include the strain of making room in a cell of fixed volume, which a surface would spare, and which can outweigh the bonds' own energies in a dense film or for a large molecule. The molecule reacts alone, inside the film. A second molecule, a surface, a charge or a radical can lower the barrier greatly. Other reactions, as where H goes to an atom that isn't bonded to M, weren't searched, and may be easier or end lower. These products too may lie lower once they have moved further apart. The top is the path's highest saddle, and the barrier counts from the lowest minimum found before it, which is usually the intact molecule near the bond or bound to M. Its way through the film to that minimum isn't included, and may be the slower step. The potential also proposed other forms of the molecule and of the products near the path's two ends, and the ways between those and the path weren't followed. The energy of reaction is that of the products' lowest form found. Where the film relaxed lower once the gas was taken away, energies count from that. Rates are for one bond, by harmonic transition-state theory, with no tunnelling or back reaction. Only the molecule, M, X and X's own H vibrate, none more softly than 60 cm⁻¹. A prefactor goes with the barrier as given, and so holds the zero-point term. The rate at 1 bar is the rate once there times the chance that a molecule is there, in equilibrium with an ideal gas, and free energies have each gas at 1 bar. The film needn't last at these temperatures.", "search": "The cells have 395 such bonds. The potential searched 24 at random, and 24 more whose tops or products were their cell's lowest in a quicker look at the rest. At the random ones it found a saddle at 24. Those counts aren't DFT's.", "summary_eV": {"the lowest top over the free gas": {"r²SCAN+rVV10": 0.58, "r²SCAN": 0.68, "rev-vdW-DF2": 0.61, "PBE0-D3(BJ)": 0.56, "note": "The path's stretches weren't all joined by saddles' own descents, so it may have a further hump."}, "the barrier at the bond with the lowest top": {"r²SCAN+rVV10": 0.62, "r²SCAN": 0.63, "rev-vdW-DF2": 0.66, "PBE0-D3(BJ)": 0.64, "note": "The path's stretches weren't all joined by saddles' own descents, so it may have a further hump."}, "the lowest energy of reaction": {"r²SCAN+rVV10": -0.63, "r²SCAN": -0.55, "rev-vdW-DF2": -0.48, "PBE0-D3(BJ)": -0.72, "note": "M and X stay bonded."}, "a typical top over the free gas": {"r²SCAN+rVV10": 2.03, "r²SCAN": 2.13, "rev-vdW-DF2": 1.93, "PBE0-D3(BJ)": 2.06, "note": "It's over 3 bonds."}, "a typical barrier": {"r²SCAN+rVV10": 2.0, "r²SCAN": 2.01, "rev-vdW-DF2": 1.89, "PBE0-D3(BJ)": 2.06, "note": "It's over 3 bonds."}, "a typical energy of reaction": {"r²SCAN+rVV10": 0.39, "r²SCAN": 0.47, "rev-vdW-DF2": 0.45, "PBE0-D3(BJ)": 0.31, "note": "It's over 3 bonds."}}, "methods_agree_on": {"the sign of the lowest energy of reaction": true, "the sign of a typical energy of reaction": true, "the order of the bonds' tops": true, "the order of their energies of reaction": true}, "bonds": [{"cell": 1, "atoms_M_and_X": [10, 54], "chosen_for": "being typical", "outcome": "The path has one saddle. The products' lowest form is 0.08 eV under the path's own end.", "over_the_free_gas_and_the_bare_film_eV": {"before the top": {"r²SCAN+rVV10": 0.22, "r²SCAN": 0.31, "rev-vdW-DF2": 0.23, "PBE0-D3(BJ)": 0.2}, "top": {"r²SCAN+rVV10": 2.09, "r²SCAN": 2.19, "rev-vdW-DF2": 1.93, "PBE0-D3(BJ)": 2.07}, "products": {"r²SCAN+rVV10": 0.32, "r²SCAN": 0.39, "rev-vdW-DF2": 0.39, "PBE0-D3(BJ)": 0.23}}, "barrier_eV": {"r²SCAN+rVV10": 1.87, "r²SCAN": 1.88, "rev-vdW-DF2": 1.7, "PBE0-D3(BJ)": 1.87}, "r²SCAN+rVV10": {"zero-point_energies_to_add_eV": {"before the top": 0.08, "top": 0.08, "products": 0.16}, "top's_imaginary_wavenumber_with_the_rest_of_the_film_held_per_cm": 427, "bare_film": {"M's_neighbours_Å": "S 2.22, S 2.24, S 2.26, S 2.26", "X's_neighbours_Å": "Ge 2.23, Ge 2.26", "angles_at_X_from_M_degrees": [82], "distances_Å": {"M–X": 2.26}, "Bader_charges": {"M": 1.39, "X": -0.71}, "gap_at_Γ_eV": {"r²SCAN+rVV10": 1.96, "PBE0-D3(BJ)": 3.29}}, "before the top": {"distances_Å": {"M–X": 2.26, "M–Y": 3.61, "Y–H": 0.75, "X–H": 3.12}, "Bader_charges": {"M": 1.39, "X": -0.71, "Y": 0.0, "H": -0.02}, "Y's_neighbours_Å": "H 0.75", "gap_at_Γ_eV": {"r²SCAN+rVV10": 1.97, "PBE0-D3(BJ)": 3.3}}, "top": {"distances_Å": {"M–X": 3.45, "M–Y": 2.23, "Y–H": 0.78, "X–H": 2.25}, "Bader_charges": {"M": 1.39, "X": -0.81, "Y": -0.09, "H": 0.08}, "gap_at_Γ_eV": {"r²SCAN+rVV10": 1.59, "PBE0-D3(BJ)": 2.98}}, "products": {"distances_Å": {"M–X": 3.47, "M–Y": 1.53, "Y–H": 3.84, "X–H": 1.35}, "Bader_charges": {"M": 1.38, "X": -0.34, "Y": -0.27, "H": 0.01}, "Y's_neighbours_Å": "Ge 1.53", "gap_at_Γ_eV": {"r²SCAN+rVV10": 1.95, "PBE0-D3(BJ)": 3.29}}, "atoms_about_M_at_the_top_Å": "Ge(M) 0.00 0.00 0.00; S 1.34 -1.46 -0.83; S -1.12 1.21 -1.40; S 0.69 1.10 1.78; H(Y) -2.09 -0.56 0.54; H(H) -1.77 -1.20 0.84; S(X) -0.61 -2.79 1.92; Ge 0.89 -3.29 0.56; S -2.79 2.08 1.50", "rates": {"25 °C": {"log10_prefactor_per_s": 12.1, "log10_rate_once_there_per_s": -19.5, "log10_rate_at_1_bar_per_s": -28.6, "its_range_over_the_methods": [-30.2, -25.9], "free_energy_of_reaction_eV": 0.77}, "400 °C": {"log10_prefactor_per_s": 12.0, "log10_rate_once_there_per_s": -2.0, "log10_rate_at_1_bar_per_s": -8.4, "its_range_over_the_methods": [-9.2, -7.2], "free_energy_of_reaction_eV": 1.22}, "900 °C": {"log10_prefactor_per_s": 11.9, "log10_rate_once_there_per_s": 3.9, "log10_rate_at_1_bar_per_s": -1.5, "its_range_over_the_methods": [-1.9, -0.8], "free_energy_of_reaction_eV": 1.81}}}}, {"cell": 1, "atoms_M_and_X": [16, 100], "chosen_for": "a low top", "outcome": "The path has one saddle.", "over_the_free_gas_and_the_bare_film_eV": {"before the top": {"r²SCAN+rVV10": -0.05, "r²SCAN": 0.04, "rev-vdW-DF2": -0.05, "PBE0-D3(BJ)": -0.08}, "top": {"r²SCAN+rVV10": 0.58, "r²SCAN": 0.68, "rev-vdW-DF2": 0.61, "PBE0-D3(BJ)": 0.56}, "products": {"r²SCAN+rVV10": -0.34, "r²SCAN": -0.24, "rev-vdW-DF2": -0.2, "PBE0-D3(BJ)": -0.47}}, "barrier_eV": {"r²SCAN+rVV10": 0.62, "r²SCAN": 0.63, "rev-vdW-DF2": 0.66, "PBE0-D3(BJ)": 0.64}, "r²SCAN+rVV10": {"zero-point_energies_to_add_eV": {"before the top": 0.04, "top": 0.11, "products": 0.16}, "top's_imaginary_wavenumber_with_the_rest_of_the_film_held_per_cm": 236, "bare_film": {"M's_neighbours_Å": "S 2.15, S 2.20, S 2.26, S 2.33", "X's_neighbours_Å": "Ge 2.28, Ge 2.33, Ge 2.63", "angles_at_X_from_M_degrees": [76, 81], "distances_Å": {"M–X": 2.33}, "Bader_charges": {"M": 1.39, "X": -0.7}, "gap_at_Γ_eV": {"r²SCAN+rVV10": 1.96, "PBE0-D3(BJ)": 3.29}}, "before the top": {"distances_Å": {"M–X": 2.34, "M–Y": 4.62, "Y–H": 0.75, "X–H": 3.15}, "Bader_charges": {"M": 1.39, "X": -0.7, "Y": -0.02, "H": 0.0}, "Y's_neighbours_Å": "H 0.75", "gap_at_Γ_eV": {"r²SCAN+rVV10": 1.94, "PBE0-D3(BJ)": 3.27}}, "top": {"distances_Å": {"M–X": 3.57, "M–Y": 1.94, "Y–H": 0.82, "X–H": 2.07}, "Bader_charges": {"M": 1.38, "X": -0.72, "Y": -0.17, "H": 0.17}, "gap_at_Γ_eV": {"r²SCAN+rVV10": 1.97, "PBE0-D3(BJ)": 3.28}}, "products": {"distances_Å": {"M–X": 3.61, "M–Y": 1.53, "Y–H": 2.19, "X–H": 1.35}, "Bader_charges": {"M": 1.39, "X": -0.3, "Y": -0.28, "H": 0.01}, "Y's_neighbours_Å": "Ge 1.53", "gap_at_Γ_eV": {"r²SCAN+rVV10": 2.0, "PBE0-D3(BJ)": 3.32}}, "atoms_about_M_at_the_top_Å": "Ge(M) 0.00 0.00 0.00; H(Y) -0.29 1.80 -0.66; S 1.62 0.32 1.32; S -2.01 -0.23 0.77; S 0.28 -1.06 -1.91; H(H) 0.45 1.95 -0.96; Ge 3.28 0.25 -0.45; Ge 1.09 0.65 -3.17; S(X) 2.30 1.97 -1.90; S -1.32 3.37 1.53", "rates": {"25 °C": {"log10_prefactor_per_s": 9.8, "log10_rate_once_there_per_s": -0.7, "log10_rate_at_1_bar_per_s": -4.0, "its_range_over_the_methods": [-5.7, -3.7], "free_energy_of_reaction_eV": 0.12}, "400 °C": {"log10_prefactor_per_s": 9.8, "log10_rate_once_there_per_s": 5.1, "log10_rate_at_1_bar_per_s": 1.9, "its_range_over_the_methods": [1.2, 2.1], "free_energy_of_reaction_eV": 0.58}, "900 °C": {"log10_prefactor_per_s": 9.6, "log10_rate_once_there_per_s": 7.0, "log10_rate_at_1_bar_per_s": 4.0, "its_range_over_the_methods": [3.6, 4.1], "free_energy_of_reaction_eV": 1.19}}}, "doubts": ["Some of these results are doubtful; see the notes after them."], "notes_on_the_results": {"doubts": ["The path's stretches weren't all joined by saddles' own descents, so it may have a further hump."]}}, {"cell": 1, "atoms_M_and_X": [34, 82], "chosen_for": "being typical", "outcome": "The path has one saddle.", "over_the_free_gas_and_the_bare_film_eV": {"before the top": {"r²SCAN+rVV10": -0.05, "r²SCAN": 0.04, "rev-vdW-DF2": -0.05, "PBE0-D3(BJ)": -0.08}, "top": {"r²SCAN+rVV10": 2.02, "r²SCAN": 2.13, "rev-vdW-DF2": 1.91, "PBE0-D3(BJ)": 2.06}, "products": {"r²SCAN+rVV10": 0.43, "r²SCAN": 0.54, "rev-vdW-DF2": 0.5, "PBE0-D3(BJ)": 0.34}}, "barrier_eV": {"r²SCAN+rVV10": 2.06, "r²SCAN": 2.09, "rev-vdW-DF2": 1.96, "PBE0-D3(BJ)": 2.14}, "r²SCAN+rVV10": {"zero-point_energies_to_add_eV": {"before the top": 0.04, "top": 0.09, "products": 0.16}, "top's_imaginary_wavenumber_with_the_rest_of_the_film_held_per_cm": 600, "bare_film": {"M's_neighbours_Å": "S 2.21, S 2.23, S 2.24, S 2.26", "X's_neighbours_Å": "Ge 2.23, Ge 2.26", "angles_at_X_from_M_degrees": [83], "distances_Å": {"M–X": 2.26}, "Bader_charges": {"M": 1.4, "X": -0.69}, "gap_at_Γ_eV": {"r²SCAN+rVV10": 1.96, "PBE0-D3(BJ)": 3.29}}, "before the top": {"distances_Å": {"M–X": 2.26, "M–Y": 6.16, "Y–H": 0.75, "X–H": 4.46}, "Bader_charges": {"M": 1.4, "X": -0.7, "Y": -0.01, "H": 0.0}, "Y's_neighbours_Å": "H 0.75", "gap_at_Γ_eV": {"r²SCAN+rVV10": 1.94, "PBE0-D3(BJ)": 3.27}}, "top": {"distances_Å": {"M–X": 3.31, "M–Y": 2.03, "Y–H": 0.81, "X–H": 2.1}, "Bader_charges": {"M": 1.4, "X": -0.77, "Y": -0.16, "H": 0.12}, "gap_at_Γ_eV": {"r²SCAN+rVV10": 1.48, "PBE0-D3(BJ)": 2.75}}, "products": {"distances_Å": {"M–X": 3.56, "M–Y": 1.52, "Y–H": 2.14, "X–H": 1.35}, "Bader_charges": {"M": 1.35, "X": -0.33, "Y": -0.28, "H": 0.0}, "Y's_neighbours_Å": "Ge 1.52", "gap_at_Γ_eV": {"r²SCAN+rVV10": 1.92, "PBE0-D3(BJ)": 3.26}}, "atoms_about_M_at_the_top_Å": "Ge(M) 0.00 0.00 0.00; H(Y) -1.36 -1.23 -0.86; S 0.67 0.80 -1.90; S -1.77 0.70 1.06; S 1.51 -0.88 1.32; H(H) -0.80 -1.81 -0.96; Ge 0.74 -1.31 -2.93; S(X) 0.98 -2.81 -1.44; S -1.65 -3.16 1.21; S -3.74 -0.37 -1.83", "rates": {"25 °C": {"log10_prefactor_per_s": 10.5, "log10_rate_once_there_per_s": -24.3, "log10_rate_at_1_bar_per_s": -27.7, "its_range_over_the_methods": [-29.7, -25.9], "free_energy_of_reaction_eV": 0.87}, "400 °C": {"log10_prefactor_per_s": 10.4, "log10_rate_once_there_per_s": -5.0, "log10_rate_at_1_bar_per_s": -8.3, "its_range_over_the_methods": [-9.2, -7.5], "free_energy_of_reaction_eV": 1.31}, "900 °C": {"log10_prefactor_per_s": 10.3, "log10_rate_once_there_per_s": 1.4, "log10_rate_at_1_bar_per_s": -1.6, "its_range_over_the_methods": [-2.1, -1.2], "free_energy_of_reaction_eV": 1.89}}}}, {"cell": 2, "atoms_M_and_X": [24, 53], "chosen_for": "a low top", "outcome": "The path has 2 saddles. The lowest minimum before its top is no longer the intact molecule. With the rest of the film held, the reacting atoms have no unstable vibration at the top, so their softest stands in for it, and any rate is rougher. The products' lowest form is 0.11 eV under the path's own end.", "over_the_free_gas_and_the_bare_film_eV": {"before the top": {"r²SCAN+rVV10": -0.16, "r²SCAN": -0.06, "rev-vdW-DF2": -0.21, "PBE0-D3(BJ)": -0.18}, "top": {"r²SCAN+rVV10": 0.64, "r²SCAN": 0.75, "rev-vdW-DF2": 0.65, "PBE0-D3(BJ)": 0.57}, "products": {"r²SCAN+rVV10": -0.14, "r²SCAN": -0.04, "rev-vdW-DF2": -0.05, "PBE0-D3(BJ)": -0.24}}, "barrier_eV": {"r²SCAN+rVV10": 0.81, "r²SCAN": 0.81, "rev-vdW-DF2": 0.86, "PBE0-D3(BJ)": 0.75}, "r²SCAN+rVV10": {"zero-point_energies_to_add_eV": {"before the top": 0.02, "top": 0.11, "products": 0.17}, "each_step's_start,_saddle_and_end_over_the_path's_start,_at_the_search's_settings,_eV": [[0.0, 0.21, -0.26], [-0.31, 0.49, -0.19]], "bare_film": {"M's_neighbours_Å": "S 2.22, S 2.22, S 2.22, S 2.25", "X's_neighbours_Å": "Ge 2.22, Ge 2.25", "angles_at_X_from_M_degrees": [104], "distances_Å": {"M–X": 2.25}, "Bader_charges": {"M": 1.39, "X": -0.67}, "gap_at_Γ_eV": {"r²SCAN+rVV10": 1.5, "PBE0-D3(BJ)": 2.79}}, "before the top": {"distances_Å": {"M–X": 4.04, "M–Y": 6.7, "Y–H": 0.75, "X–H": 6.36}, "Bader_charges": {"M": 1.36, "X": -0.7, "Y": 0.0, "H": -0.01}, "Y's_neighbours_Å": "H 0.75", "other_bonds_changed": {"made": {"Ge(M)–S": 1, "Ge–S(X)": 1}}, "gap_at_Γ_eV": {"r²SCAN+rVV10": 1.33, "PBE0-D3(BJ)": 2.63}}, "top": {"distances_Å": {"M–X": 3.68, "M–Y": 2.07, "Y–H": 0.79, "X–H": 2.2}, "Bader_charges": {"M": 1.38, "X": -0.72, "Y": -0.1, "H": 0.1}, "other_bonds_changed": {"made": {"Ge–S(X)": 1}}, "gap_at_Γ_eV": {"r²SCAN+rVV10": 1.38, "PBE0-D3(BJ)": 2.68}}, "products": {"distances_Å": {"M–X": 3.37, "M–Y": 1.53, "Y–H": 3.96, "X–H": 1.37}, "Bader_charges": {"M": 1.37, "X": -0.33, "Y": -0.27, "H": 0.06}, "Y's_neighbours_Å": "Ge 1.53", "other_bonds_changed": {"made": {"Ge–S(X)": 1}}, "gap_at_Γ_eV": {"r²SCAN+rVV10": 1.55, "PBE0-D3(BJ)": 2.89}}, "atoms_about_M_at_the_top_Å": "Ge(M) 0.00 0.00 0.00; H(Y) -0.10 1.62 1.28; S -1.71 -1.04 0.87; S 2.11 -0.29 0.45; S -0.67 1.34 -1.60; H(H) 0.14 1.16 1.88; S(X) 0.98 0.01 3.55; S -0.45 4.05 0.74; Ge -0.72 -1.02 4.65; Ge 0.92 1.19 5.48", "rates": {"25 °C": {"log10_prefactor_per_s": 8.7, "log10_rate_once_there_per_s": -5.0, "log10_rate_at_1_bar_per_s": -5.5, "its_range_over_the_methods": [-7.2, -4.4], "free_energy_of_reaction_eV": 0.34}, "400 °C": {"log10_prefactor_per_s": 8.7, "log10_rate_once_there_per_s": 2.7, "log10_rate_at_1_bar_per_s": 1.2, "its_range_over_the_methods": [0.4, 1.8], "free_energy_of_reaction_eV": 0.82}, "900 °C": {"log10_prefactor_per_s": 8.6, "log10_rate_once_there_per_s": 5.2, "log10_rate_at_1_bar_per_s": 3.6, "its_range_over_the_methods": [3.1, 3.9], "free_energy_of_reaction_eV": 1.46}}}, "doubts": ["Some of these results are doubtful; see the notes after them."], "notes_on_the_results": {"doubts": ["With the gas taken from the path's start, the film relaxes to a form 0.26 eV over its first, so energies over the bare film may be too high by as much, and the barrier off by as much.", "The path's stretches weren't all joined by saddles' own descents, so it may have a further hump."]}}, {"cell": 2, "atoms_M_and_X": [33, 47], "chosen_for": "low products", "outcome": "The path has one saddle. The products' lowest form is 0.05 eV under the path's own end. M and X stay bonded in the products.", "over_the_free_gas_and_the_bare_film_eV": {"before the top": {"r²SCAN+rVV10": -0.09, "r²SCAN": -0.01, "rev-vdW-DF2": -0.11, "PBE0-D3(BJ)": -0.13}, "top": {"r²SCAN+rVV10": 1.14, "r²SCAN": 1.24, "rev-vdW-DF2": 1.19, "PBE0-D3(BJ)": 1.18}, "products": {"r²SCAN+rVV10": -0.63, "r²SCAN": -0.55, "rev-vdW-DF2": -0.48, "PBE0-D3(BJ)": -0.72}}, "barrier_eV": {"r²SCAN+rVV10": 1.23, "r²SCAN": 1.25, "rev-vdW-DF2": 1.3, "PBE0-D3(BJ)": 1.3}, "r²SCAN+rVV10": {"zero-point_energies_to_add_eV": {"before the top": 0.02, "top": 0.05, "products": 0.16}, "top's_imaginary_wavenumber_with_the_rest_of_the_film_held_per_cm": 1276, "bare_film": {"M's_neighbours_Å": "S 2.14, S 2.14, S 2.15", "X's_neighbours_Å": "Ge 2.14, Ge 2.34", "angles_at_X_from_M_degrees": [104], "distances_Å": {"M–X": 2.14}, "Bader_charges": {"M": 1.31, "X": -0.64}, "gap_at_Γ_eV": {"r²SCAN+rVV10": 1.5, "PBE0-D3(BJ)": 2.79}}, "before the top": {"distances_Å": {"M–X": 2.14, "M–Y": 5.54, "Y–H": 0.75, "X–H": 5.79}, "Bader_charges": {"M": 1.31, "X": -0.64, "Y": -0.01, "H": 0.0}, "Y's_neighbours_Å": "H 0.75", "gap_at_Γ_eV": {"r²SCAN+rVV10": 1.5, "PBE0-D3(BJ)": 2.79}}, "top": {"distances_Å": {"M–X": 2.28, "M–Y": 1.7, "Y–H": 1.04, "X–H": 1.8}, "Bader_charges": {"M": 1.38, "X": -0.64, "Y": -0.24, "H": 0.23}, "gap_at_Γ_eV": {"r²SCAN+rVV10": 1.45, "PBE0-D3(BJ)": 2.75}}, "products": {"distances_Å": {"M–X": 2.35, "M–Y": 1.53, "Y–H": 3.09, "X–H": 1.37}, "Bader_charges": {"M": 1.36, "X": -0.37, "Y": -0.21, "H": 0.11}, "Y's_neighbours_Å": "Ge 1.53", "gap_at_Γ_eV": {"r²SCAN+rVV10": 1.91, "PBE0-D3(BJ)": 3.24}}, "atoms_about_M_at_the_top_Å": "Ge(M) 0.00 0.00 0.00; H(Y) -0.52 0.46 1.55; H(H) -1.11 1.13 1.01; S -0.35 -2.10 -0.39; S 1.94 0.98 -0.17; S(X) -1.61 1.46 -0.68; Ge -3.54 0.33 -0.01; S -3.23 0.15 2.12; S -0.58 3.49 2.34", "rates": {"25 °C": {"log10_prefactor_per_s": 9.7, "log10_rate_once_there_per_s": -11.1, "log10_rate_at_1_bar_per_s": -12.7, "its_range_over_the_methods": [-14.3, -12.7], "free_energy_of_reaction_eV": -0.16}, "400 °C": {"log10_prefactor_per_s": 9.2, "log10_rate_once_there_per_s": -0.1, "log10_rate_at_1_bar_per_s": -1.9, "its_range_over_the_methods": [-2.7, -1.9], "free_energy_of_reaction_eV": 0.33}, "900 °C": {"log10_prefactor_per_s": 8.9, "log10_rate_once_there_per_s": 3.6, "log10_rate_at_1_bar_per_s": 1.8, "its_range_over_the_methods": [1.4, 1.8], "free_energy_of_reaction_eV": 0.98}}}}, {"cell": 3, "atoms_M_and_X": [24, 37], "chosen_for": "being typical", "outcome": "The path has one saddle. The barrier counts from another minimum of the molecule's, which lies 0.29 eV under the path's start.", "over_the_free_gas_and_the_bare_film_eV": {"before the top": {"r²SCAN+rVV10": -0.08, "r²SCAN": 0.01, "rev-vdW-DF2": -0.08, "PBE0-D3(BJ)": -0.13}, "top": {"r²SCAN+rVV10": 1.98, "r²SCAN": 2.07, "rev-vdW-DF2": 1.93, "PBE0-D3(BJ)": 2.04}, "products": {"r²SCAN+rVV10": 0.41, "r²SCAN": 0.49, "rev-vdW-DF2": 0.45, "PBE0-D3(BJ)": 0.35}}, "barrier_eV": {"r²SCAN+rVV10": 2.06, "r²SCAN": 2.07, "rev-vdW-DF2": 2.01, "PBE0-D3(BJ)": 2.17}, "r²SCAN+rVV10": {"zero-point_energies_to_add_eV": {"before the top": 0.05, "top": 0.06, "products": 0.15}, "top's_imaginary_wavenumber_with_the_rest_of_the_film_held_per_cm": 1152, "bare_film": {"M's_neighbours_Å": "S 2.22, S 2.22, S 2.23, S 2.24", "X's_neighbours_Å": "Ge 2.22, Ge 2.23", "angles_at_X_from_M_degrees": [106], "distances_Å": {"M–X": 2.22}, "Bader_charges": {"M": 1.41, "X": -0.7}, "gap_at_Γ_eV": {"r²SCAN+rVV10": 1.73, "PBE0-D3(BJ)": 3.0}}, "before the top": {"distances_Å": {"M–X": 2.22, "M–Y": 3.78, "Y–H": 0.75, "X–H": 3.5}, "Bader_charges": {"M": 1.41, "X": -0.7, "Y": -0.02, "H": 0.0}, "Y's_neighbours_Å": "H 0.75", "gap_at_Γ_eV": {"r²SCAN+rVV10": 1.73, "PBE0-D3(BJ)": 3.01}}, "top": {"distances_Å": {"M–X": 2.71, "M–Y": 1.78, "Y–H": 0.97, "X–H": 1.72}, "Bader_charges": {"M": 1.42, "X": -0.69, "Y": -0.25, "H": 0.2}, "gap_at_Γ_eV": {"r²SCAN+rVV10": 1.76, "PBE0-D3(BJ)": 3.05}}, "products": {"distances_Å": {"M–X": 3.37, "M–Y": 1.52, "Y–H": 2.66, "X–H": 1.35}, "Bader_charges": {"M": 1.39, "X": -0.31, "Y": -0.24, "H": -0.01}, "Y's_neighbours_Å": "Ge 1.52", "gap_at_Γ_eV": {"r²SCAN+rVV10": 1.78, "PBE0-D3(BJ)": 3.06}}, "atoms_about_M_at_the_top_Å": "Ge(M) 0.00 0.00 0.00; H(Y) 1.77 0.03 0.10; H(H) 1.70 -0.52 0.90; S -0.50 -1.45 -1.61; S 0.19 2.17 -0.50; S -2.00 0.19 1.01; S(X) 0.93 -1.66 1.92; Ge -2.04 2.14 -0.15; Ge 2.01 -3.15 0.72; S 4.07 1.00 -1.02", "rates": {"25 °C": {"log10_prefactor_per_s": 11.2, "log10_rate_once_there_per_s": -23.7, "log10_rate_at_1_bar_per_s": -26.8, "its_range_over_the_methods": [-28.3, -25.9], "free_energy_of_reaction_eV": 0.85}, "400 °C": {"log10_prefactor_per_s": 10.7, "log10_rate_once_there_per_s": -4.8, "log10_rate_at_1_bar_per_s": -8.1, "its_range_over_the_methods": [-8.7, -7.7], "free_energy_of_reaction_eV": 1.29}, "900 °C": {"log10_prefactor_per_s": 10.4, "log10_rate_once_there_per_s": 1.6, "log10_rate_at_1_bar_per_s": -1.6, "its_range_over_the_methods": [-2.0, -1.4], "free_energy_of_reaction_eV": 1.87}}}}], "run_times": ["r²SCAN+rVV10 relaxation of the film alone, in VASP, 3 runs (102 atoms): 590 to 941 s each on 16 vCPUs (AMD EPYC).", "a search for the reaction's paths with the learned potential PET-MAD and D3(BJ), 3 runs (104 atoms): 4,611 to 5,712 s each on 8 vCPUs (AMD EPYC).", "r²SCAN+rVV10 search for the saddle and its two sides, in VASP, with the learned potential PET-MAD choosing the steps, 6 runs (104 atoms): 6,886 to 16,203 s each on 16 vCPUs (AMD EPYC, Intel Xeon).", "r²SCAN+rVV10 relaxation of the products, in VASP, with the learned potential PET-MAD choosing the steps, 6 runs (104 atoms): 401 to 1,094 s each on 16 vCPUs (AMD EPYC).", "single points in r²SCAN+rVV10, then rev-vdW-DF2, then r²SCAN, then PBE0-D3(BJ), in VASP, 22 runs (2 to 104 atoms): 162 to 8,765 s each on 16 vCPUs (AMD EPYC, Intel Xeon).", "r²SCAN+rVV10 vibrations of the reacting atoms, by finite differences, in VASP, 24 runs (102 to 104 atoms): 1,597 to 5,834 s each on 16 vCPUs (AMD EPYC, Intel Xeon).", "r²SCAN+rVV10 single points with no spin, opposed spins and as a triplet, in VASP, 12 runs (104 atoms): 1,437 to 4,169 s each on 16 vCPUs (AMD EPYC, Intel Xeon).", "r²SCAN+rVV10 relaxation of the film once the gas is taken out, in VASP, with the learned potential PET-MAD choosing the steps, 6 runs (102 atoms): 591 to 1,175 s each on 16 vCPUs (AMD EPYC, Intel Xeon).", "r²SCAN+rVV10 relaxation and vibrations of the free gas, in VASP (2 atoms): 198 s on 16 vCPUs (AMD EPYC)."]}